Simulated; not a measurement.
{"formula": "K4MnBr6", "space_group": "R-3c", "property": "lattice thermal conductivity", "of": {"temperature_K": 600}, "method": {"name": "the phonons' Boltzmann equation with three-phonon, four-phonon and isotope scattering but none by spins, and wave-like tunnelling between branches, on forces from r²SCAN+U+rVV10", "program": "The DFT code, phono3py 4.13 and FourPhonon 1.3, with our own scripts for the force constants", "known_error": "In our tests near 300 K, some in PBEsol, crystals that were too anharmonic for this method or had imaginary modes came out at 0.3 to 4 times the measured value."}, "notes": ["The crystal is taken as perfectly ordered, and any mixing of its elements on one kind of site, as in a solid solution, would usually lower the conductivity, and greatly if their masses differ widely.", "The forces are those of the antiferromagnetic state that was calculated, at 0 K. Heat that the spins carry is left out, and so is their scattering of phonons. That scattering would lower the lattice's part, above all where the spins are disordered. In our test at 300 K, MnF₂, MnO and MnTe, and NiO and Fe₂O₃ with a U, came out at 0.7 to 1.4 times their measured conductivities, but Cr₂O₃ at 3.4 times.", "An element's sites are numbered in the order in which the structure lists them.", "Wavevectors q are in the reciprocal axes of the conventional cell.", "The remaining notes are on the crystal's structure and ground state.", "In our tests on five chlorides and bromides, the gap in r²SCAN with a U was up to 1.5 eV too narrow.", "r²SCAN+U+rVV10 can choose the wrong magnetic order, or give one to a crystal that really has none."], "caution": "Some of these results are doubtful; see the notes after them.", "structure": {"cell": {"a": 12.509, "c": 15.452}, "sites": [["K", "6a", 0, 0, 0.25], ["K", "18e", 0.3793, 0, 0.25], ["Mn", "6b", 0, 0, 0], ["Br", "36f", 0.0327, 0.1916, 0.3985]], "relaxed_in": "r²SCAN+U+rVV10 (U = 1.7 eV on Mn)", "starting_structure": "a calculated one from the Materials Project"}, "values": {"conductivity_W_per_m_K": null}, "ground_state": {"method": "r²SCAN+U+rVV10", "program": "dft", "energy_above_hull_meV_per_atom": 0, "magnetic_order": "antiferromagnetic", "kind_of_order_is_decided_in_this_method": false}, "notes_on_the_results": {"notes": ["The conductivity isn't settled, since in displacements as large as thermal motion's at 600 K the cubic forces are 40.4% of the harmonic ones, and we trust force constants of the lattice at rest only up to 30%. The fitted force constants give no imaginary phonon.", "Its phonons' widths are on average 16.7% of their frequencies, counting none as over 100%, where we trust this perturbation theory only up to 8%. Without four-phonon scattering, whose calculated rates are unsure once they are so high, the mean width would be 10.6%. The solution itself came to 0.34 W/(m K), as a mean over directions. That and the figures below may be far off, and count as no values. In our tests, crystals that were too anharmonic mostly came out at 0.4 to 0.9 times their measured conductivities, but CuI at 4 times. The force constants were fitted to the forces in 64 randomly displaced supercells, with Born charges found by perturbation theory with PBEsol+U, on the crystal as relaxed in that, with a U of 3.9 eV on Mn.", "By direction, the solution came to 0.31 W/(m K) in the plane of a and b, and 0.41 along c.", "The heat capacity is 1.30 MJ/(m³ K). In displacements as large as classical thermal motion's, the cubic forces are 40% of the harmonic ones. The strongest bonds set that figure, which says little of a loosely held atom. Over all the modes, most of which carry little heat, the phonons' widths are on average 16.7% of their frequencies, and would be 10.6% without four-phonon scattering. Four-phonon collisions make 20% of the scattering of those that carry the heat.", "Half of the heat is carried by phonons below 25 cm⁻¹, and nine tenths below 79, in a spectrum that reaches 192. Half is carried by free paths of over 4.2 nm, in modes that hold 0.71% of the heat capacity. Half is carried by phonons that are faster than 1.6 km/s, and half by those that live longer than 2.1 ps. These medians follow whichever modes still carry the heat, so more scattering can raise them.", "By frequency, in steps of 20 cm⁻¹ from zero, the shares of the heat are 36, 38, 11, 5, 3 and 2%, with 4% above 120. By branch, counted from the lowest at each wavevector, the first 6 carry 21, 25, 19, 9, 5 and 1%, and the other 60 together 20%.", "These are the 8 modes with the largest shares of the heat on this mesh of 375 wavevectors, each with its number of equivalent wavevectors, its frequency, speed and lifetime, and their joint share: branch 3 at q = (1/5, 0, 0), ×6, 19 cm⁻¹, 3.0 km/s, 4.4 ps, 5.1%; branch 3 at q = (0, 0, 1/5), ×2, 14 cm⁻¹, 3.3 km/s, 12 ps, 4.0%; branch 3 at q = (1/5, 0, 1/5), ×6, 24 cm⁻¹, 3.0 km/s, 3.6 ps, 3.5%; branch 2 at q = (1/5, 0, 0), ×6, 11 cm⁻¹, 1.8 km/s, 7.7 ps, 3.5%; branch 1 at q = (1/5, 0, 0), ×6, 10 cm⁻¹, 1.6 km/s, 9.7 ps, 3.4%; branch 2 at q = (0, 1/5, 1/5), ×6, 14 cm⁻¹, 1.8 km/s, 8.2 ps, 2.8%; branch 1 at q = (0, 1/5, 1/5), ×6, 13 cm⁻¹, 1.7 km/s, 8.0 ps, 2.5%; branch 3 at q = (0, 1/5, 1/5), ×6, 23 cm⁻¹, 3.0 km/s, 2.7 ps, 2.5%. The modes nearest Γ also stand for the longer waves that the mesh misses, so their shares, and those of the lowest frequencies, depend on the mesh. The four-phonon rates are sampled at random, so the lifetime and share of a mode that is scattered mostly that way can be far off.", "It would be 11% higher without four-phonon scattering, the same with one isotope of each element, and the same by relaxation times. Tunnelling between modes gives 58% of it, or 0.20 W/(m K), which is left out of the shares of the heat above. Our own correction for the longest sound waves, which phono3py's mesh samples poorly, gives 6% of the conductivity. In grains of 100 nm, whose walls scatter every phonon, it is 0.33 W/(m K), or 97% as much. That includes 0.20 W/(m K) of tunnelling, which was calculated again with the walls' scattering added to the modes' widths. Of the heat in those grains, tunnelling aside, half is carried below 28 cm⁻¹ and nine tenths below 82, and the lowest three branches carry 62%. With tunnelling, the conductivity within such a grain is 0.30 W/(m K) along a, 0.30 along b and 0.40 along c. Tunnelling isn't calculated again for the mean values without four-phonon scattering and with one isotope of each element, but is held at 0.20 W/(m K).", "By the fitted force constants, the lowest optical mode at Γ is 28 cm⁻¹, with 67% of its kinetic energy on Br and 33% on K (22% on K1 and 12% on K2); and the lowest mode of the waves that double the cell, at q = (1/2, 0, 1/2), is 29 cm⁻¹, moving the atoms mostly perpendicular to c, with 71% of its kinetic energy on Br and 24% on K (13% on K2 and 11% on K1). Under 40 cm⁻¹ the fit can be off by tens of cm⁻¹, and can hide a weak instability. A mode can be low because its atoms are heavy, so these shares needn't show which atom is held most loosely.", "At 600 K its phonons are strongly damped. Heat then also shifts their frequencies, which is left out, and can change the value by a third or more.", "A separate calculation of its harmonic spectrum, by frozen waves, found no imaginary mode at its own wavevectors.", "The remaining notes are on the crystal's structure and ground state.", "The magnetic order is undecided, since the lowest states are too close to rank with confidence. The spins lie 7.7 Å or more apart and hardly couple, so they would be paramagnetic at all but the lowest temperatures.", "The gap depends on the order: in r²SCAN+U+rVV10 and on the same k-points, another state, with a net moment of 5.0 μB per formula unit, has a gap that is 0.19 eV narrower."]}, "run_times": {"this_property": ["Drawing of randomly displaced supercells: 3 s on 4 vCPUs (AMD EPYC).", "r²SCAN+U+rVV10 single point, 68 runs (spin-polarised): from 12 s (66 atoms, 1 k-point) to 80 s (110 atoms, 4 k-points) on 16 vCPUs (AMD EPYC), summing to 32 min.", "PBEsol+U single point (22 atoms, 3×3×3 k-mesh, spin-polarised): 20 s on 4 vCPUs (AMD EPYC).", "PBEsol+U single point (22 atoms, 54 k-points, spin-polarised): 12 s on 16 vCPUs (AMD EPYC).", "PBEsol+U relaxation (22 atoms, 3×3×3 k-mesh, spin-polarised, 5 steps): 12 s on 16 vCPUs (AMD EPYC).", "PBEsol+U single point with band energies, 2 runs (22 atoms, 54 k-points, spin-polarised): 17 s (bands at 25 k-points) and 26 s (bands at 34 k-points) on 16 vCPUs (AMD EPYC).", "PBEsol+U DFPT permittivity and Born charges with their ground state (22 atoms, 3×3×3 k-mesh, further k-points of its own for the field's response, spin-polarised): 55 s on 16 vCPUs (AMD EPYC).", "phono3py and FourPhonon, phonon Boltzmann transport with three-phonon scattering and randomly sampled four-phonon processes, after a fit of force constants to given forces (22 atoms, 375 three-phonon q-points): 5.2 min on 16 vCPUs (AMD EPYC).", "Together these used 10 vCPU-hours."]}}